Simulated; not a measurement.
{"formula": "Rb5O2F", "space_group": "Cmcm", "property": "spin–orbit splittings at the band edges", "method": {"name": "r²SCAN with spin–orbit coupling", "program": "dft", "known_error": "In our tests on 11 semiconductors with no atom heavier than tellurium, r²SCAN's split-off energies were typically 5% under the measured ones (in Carrier and Wei, arXiv:cond-mat/0403409), while its gaps are usually too narrow, and its spin splittings have had only one test against measurement (Sakano et al., arXiv:1205.3005)."}, "notes": ["The bands, and so the gap, were made self-consistent with spin–orbit coupling, with no atom moved.", "The crystal has an inversion, which with time reversal keeps every level twofold, so no band's spins are split.", "Coordinates of k are in the reciprocal axes of the conventional cell."], "caution": "The crystal's structure or ground state is in some doubt; see the notes after the results.", "values": {"r²SCAN_gap_without_the_coupling_eV": 0.61, "r²SCAN_gap_with_the_coupling_eV": 0.61, "valence_top_at": "zone-boundary point k = (0, 1, 0)", "conduction_bottom_at": "Γ", "valence_spin_splitting_meV": 0, "valence_spin_splitting_coefficient_α_eV_Å": 0, "conduction_spin_splitting_meV": 0, "conduction_spin_splitting_coefficient_α_eV_Å": 0}, "structure": {"cell": {"a": 5.277, "b": 13.943, "c": 13.545}, "sites": [["Rb", "4c", 0, 0.221, 0.25], ["Rb", "8f", 0, 0.0493, 0.613], ["Rb", "8f", 0, 0.3004, 0.5675], ["O", "8f", 0, 0.1366, 0.0638], ["F", "4c", 0, 0.8006, 0.25]], "relaxed_in": "r²SCAN+rVV10", "starting_structure": "a calculated one from the Alexandria database"}, "ground_state": {"method": "r²SCAN+rVV10", "program": "dft", "energy_above_hull_meV_per_atom": 82, "magnetic_order": "none"}, "notes_on_the_results": {"notes": ["Without the coupling, neither edge is a threefold level that lies clear of the other bands, so no split-off energy is given.", "The remaining notes are on the crystal's structure and ground state.", "In r²SCAN+rVV10, a gap as narrow as this crystal's is often half the real one, or less."]}, "run_times": {"this_property": ["r²SCAN single point, 2 runs (16 atoms): 11 s (24 k-points) and 33 s (80 k-points) on 4 vCPUs (Intel Xeon).", "r²SCAN single point with band energies (16 atoms, 48 k-points, bands at 72 k-points): 18 s on 16 vCPUs (Intel Xeon).", "r²SCAN single point with band energies (16 atoms, 48 k-points, bands at 8 k-points): 27 s on 4 vCPUs (Intel Xeon).", "r²SCAN+SOC single point with band energies (16 atoms, 30 k-points, with a search for the band edges over many further k-points): 32 s on 16 vCPUs (Intel Xeon).", "Together these used 18 vCPU-minutes."]}}